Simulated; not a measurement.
{"formula": "Nb3Al2C", "space_group": "P4_132", "property": "pair of antisites", "of": {"defect": "Al and Nb on each other's sites", "charge": 0}, "method": {"name": "r²SCAN supercell, relaxed in a fixed cell", "program": "dft", "known_error": "It wasn't checked against measurement; in seven tests a larger cell changed it by up to 0.34 eV, and may change it by more where the two atoms aren't neighbours or leave their sites."}, "notes": ["Two nearby atoms of unlike elements, from among Al and Nb, were exchanged in a supercell of 48 atoms that repeats every 10.0 Å, and all atoms were relaxed in the fixed cell."], "structure": {"cell": {"a": 7.095}, "sites": [["Nb", "12d", 0.125, 0.2055, 0.4555], ["Al", "8c", 0.0707, 0.0707, 0.0707], ["C", "4a", 0.375, 0.375, 0.375]], "relaxed_in": "r²SCAN", "starting_structure": "a calculated one from the Materials Project"}, "values": {"energy_to_exchange_two_nearby_atoms_eV": 2.95}, "ground_state": {"method": "r²SCAN", "program": "dft", "energy_above_hull_meV_per_atom": 0, "magnetic_order": "none"}, "notes_on_the_results": {"notes": ["The cheapest pair is Al–Nb (2.92 Å), whose exchange takes 2.95 eV.", "The mean distance to the atoms that were nearest to each site goes from 2.77 to 2.75 Å with Nb on Al's site (4 Al and 2 Nb, which end at 2.65 to 2.86 Å) and from 2.22 to 2.20 Å with Al on Nb's site (2 C).", "A learned potential (PET-OMat) gave DFT its first guesses, and found no other low minimum by pushing the atoms around this pair, leaving aside any in which it goes back. Also relaxed: Al–Nb (2.95 Å), 0.10 eV higher; Al–Nb (3.03 Å), 0.23 eV higher."]}, "run_times": {"this_property": ["The learned potential PET-OMat, relaxations of a supercell with an antisite pair (48 atoms, 3 defect positions): 23 s on 16 vCPUs (Intel Xeon).", "r²SCAN relaxation in a fixed cell, 4 runs (48 atoms, 3×3×3 k-mesh): from 1.9 min (3 steps) to 4.7 min (7 steps) on 16 vCPUs (AMD EPYC), summing to 13 min.", "r²SCAN single point, 9 runs: from 11 s (24 atoms, 432 k-points) to 3.5 min (48 atoms, 6×6×6 k-mesh) on 16 vCPUs (AMD EPYC), summing to 19 min.", "r²SCAN single point (24 atoms, 54 k-points): 6 s on 4 vCPUs (AMD EPYC).", "Together these used 8.6 vCPU-hours.", "Its runs, timed or not, include those on the perfect crystal."]}}